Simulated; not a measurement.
{"formula": "LiBaSmS3", "space_group": "Pnma", "property": "refractive index and optical absorption", "method": {"name": "r²SCAN by independent particles, moved to HSE06's gap, without excitons, local fields, phonons or spin–orbit coupling", "program": "our DFT code", "known_error": "We have no test with 4f electrons held in the core, and in our tests on 54 other crystals with direct gaps over 1.2 eV, it missed the refractive index measured below the gap by 3% on average."}, "notes": ["The 4f electrons of Sm are held in the core, so every transition from or to them is missing, and the real crystal can absorb light below these onsets.", "The onsets share the error of HSE06's gap. In our tests on six semiconductors with 4f electrons in the core, HSE06's gap was narrower than the measured one, mostly an edge of absorption, by 0.35 eV on average and by up to 0.6.", "The remaining notes are on the crystal's structure and ground state.", "Sm is calculated as trivalent, with its 4f electrons held in the core, so their moment and levels are left out. Its PAW file is pslibrary's, regenerated with an added f projector that was set by agreement with VASP.", "Sm's empty 4f level may really lie below the conduction band, and narrow the gap.", "The gap in r²SCAN is usually too narrow, unless a real 4f level lies inside it."], "structure": {"cell": {"a": 10.543, "b": 4.142, "c": 13.535}, "sites": [["Li", "4c", 0.2388, 0.25, 0.2222], ["Ba", "4c", 0.2671, 0.25, 0.496], ["Sm", "4c", 0.0106, 0.25, 0.743], ["S", "4c", 0.052, 0.25, 0.1222], ["S", "4c", 0.2581, 0.25, 0.8184], ["S", "4c", 0.4188, 0.25, 0.1152]], "relaxed_in": "r²SCAN", "starting_structure": "a calculated one from the Open Quantum Materials Database"}, "values": {"refractive_index_at_long_wavelengths": 2.26, "electronic_permittivity": 5.09, "refractive_index_at_589_nm": 2.37, "refractive_index_at_589_nm_by_polarisation": {"along a": 2.36, "along b": 2.42, "along c": 2.33}, "birefringence_at_long_wavelengths": 0.07, "birefringence_at_589_nm": 0.09, "abbe_number": null, "onset_of_direct_absorption_at_1_per_μm_eV": 3.17, "onset_above_band_gap_eV": 0.46, "onset_of_direct_absorption_at_10_per_μm_eV": 4.1, "direct_absorption_at_589_nm_per_μm": 0, "efficiency_of_an_ideal_solar_cell_0.5_μm_thick_by_direct_absorption_percent": 3.1}, "ground_state": {"method": "r²SCAN", "program": "our DFT code", "energy_above_hull_meV_per_atom": 0, "magnetic_order_without_4f_moments": "none"}, "notes_on_the_results": {"notes": ["Every transition is moved up by 0.51 eV, which makes the least direct gap 2.72 eV, as in HSE06. That is also its band gap.", "The transition across r²SCAN's least direct gap, at Γ, is forbidden or nearly so: its Kane energy 2|p|²/m is under 0.01 eV. The first transition at that point whose mean Kane energy is 1 eV or more lies 0.84 eV higher.", "Direct absorption that is under 1 per μm, but can still matter in a thick piece, begins at the least direct gap of 2.72 eV.", "Some polarisation reaches 1 per μm at 3.15 eV, and at 3.42 eV all of them do, a spread of 0.27 eV. By axis, it is first reached at 3.24 eV along a, 3.15 eV along b and 3.42 eV along c.", "Up to 10 eV, the mean ε₂, smoothed by 0.1 eV, has peaks of 7.3 at 5.1 eV and 8.6 at 6.8 eV.", "The mean index rises by 0.0951 from 656 to 486 nm, for an Abbe number of 14.4, which doesn't count, since the crystal absorbs at or near those wavelengths.", "Sunlight (AM1.5G) offers 3.8 mA/cm² above the band gap of 2.72 eV, of which a film 500 nm thick on a mirror, with no reflection at its front, absorbs 1.4. With only the radiative loss of a perfect absorber with that gap, a film's efficiency would be 3.1%."]}, "run_times": {"this_property": ["Our DFT code, HSE06 single point with band energies (24 atoms, 24 k-points, bands at 2 k-points): 3.1 min on 32 vCPUs (Intel Xeon).", "Our DFT code, r²SCAN single point with independent-particle optics (24 atoms, 36 k-points, 18-point k-mesh for the optics, 232 bands, k·p interpolation between the k-points): 4.8 min on 4 vCPUs (Intel Xeon).", "Our DFT code, r²SCAN single point with independent-particle optics (24 atoms, 36 k-points, 1 k-point for the optics, 82 empty bands): 70 s on 4 vCPUs (Intel Xeon).", "Together these used 2.1 vCPU-hours."]}}